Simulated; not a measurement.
{"reaction": "SbH2(OiPr) → SbH3 + Me2CO", "what": "β-Hydride elimination from OiPr in dihydrido(isopropoxo)antimony, in the gas", "ligands": {"OiPr": "isopropoxo"}, "about": "Each species is calculated as one uncharged molecule in vacuum, in its lowest form found, whatever its form in a real solid, liquid or vapour. Molecules are chosen to fill series, and some have never been made.", "series": ["β-Hydride elimination from OiPr in MH2(OiPr), in the gas", "β-Hydride elimination from X in SbH2X, in the gas"], "method": {"program": "The DFT code, in Gaussian basis sets, with all electrons and scalar relativity (X2C).", "structures": "Shapes, conformers and spins were searched with the learned potential OrbMol-v2. The lowest few of each spin were then relaxed in PBE0-D3(BJ), which also gave the harmonic vibrations. That used x2c-TZVPPall on C and H, and the energies' basis on other atoms.", "energies": "Single points on those structures, each with a search for lower electronic states, in x2c-TZVPPall (quadruple zeta from K on) with added diffuse functions, and with no counterpoise correction. Open shells are unrestricted, and so is a singlet where that lowers it. Each species has the spin that is lowest in ωB97M-V, which is the main method. ωB97M(2) is a double hybrid.", "CCSD(T)": "On restricted Hartree–Fock orbitals, in x2c-TZVPPall, plus MP2's change on going to x2c-QZVPPall with added diffuse functions. Hf to Hg instead have cc-pwCVTZ-PP and cc-pwCVQZ-PP, with core potentials. The valence is correlated, with any shells just under it, and the rest is frozen. It isn't extrapolated to a complete basis.", "thermal_terms": "An ideal gas at 1 bar, of rigid rotors with PBE0-D3(BJ)'s unscaled harmonic vibrations. The entropy of modes under about 100 cm⁻¹ is damped by Grimme's formula. Only one conformer counts, so entropies and free energies of floppy molecules are rough. All the methods share these terms, and the spin–orbit shift.", "charges_and_bond_orders": "Intrinsic charges and spin populations come from the DFT code's own form of intrinsic atomic orbitals, and bond orders are Wiberg–Mayer indices in similar orbitals.", "spin_orbit_coupling": "Its shift is that of self-consistent two-component PBE0, in a triple-zeta basis with spin–orbit core potentials on heavy atoms. A light degenerate radical has its first-order lowering instead, and a free F, Cl or Br atom has its hydride's shift plus that lowering (an atom's from the DFT code's built-in PBE atom)."}, "check_against_measurements": "This kind of step is unchecked, as the check had no such case. On 16 measured enthalpies of reductive elimination (of H2, CH4, SiH4 or a halogen, mostly from groups 13 and 14), ωB97M-V is off by a mean of 11 kJ/mol (3.7%), and passes the marks that were set beforehand.", "check_of_the_search": "Of 139 random reactions that were searched again, with 2.5 times the effort and other random starts, 0 of 263 species and 2 of 32 saddles came out over 4 kJ/mol lower. The largest fall in a barrier was 41 kJ/mol (13%). The reaction enthalpies moved by a mean of 0.1 kJ/mol (0.04%). That leaves out 1 whose repeat hadn't ended.", "products_less_reactants": {"enthalpy_at_298_K_kJ_per_mol": {"ωB97M-V": 46.9, "PBE0-D3(BJ)": 48.9, "r²SCAN-D4": 46.6, "ωB97M(2)": 50.4, "CCSD(T)": 50.3}, "agreement": "The 5 values agree on its sign. They span 4 kJ/mol, or 8% of ωB97M-V's.", "its_parts_kJ_per_mol": {"ωB97M-V electronic energy": 65.4, "spin–orbit shift": -0.2, "PBE0-D3(BJ) zero-point energy": -22.8, "heating to 298 K": 4.5}, "PBE0-D3(BJ)_entropy_at_298_K_J_per_mol_K": 158, "ωB97M-V_Gibbs_energy_at_1_bar_kJ_per_mol": {"298 K": 0, "500 K": -32, "700 K": -63}, "D3(BJ)_dispersion's_part_of_PBE0's_value_kJ_per_mol": 10.4}, "barrier": {"path": "One step, in the reactant's spin, in which a hydrogen moves from the ligand's β carbon to the centre, through a four-membered ring. No other mechanism was searched, and one may be faster.", "search": "It's the lowest found in 16 tries with the learned potential OrbMol-v2, refined in PBE0-D3(BJ). It was followed downhill to both sides in PBE0-D3(BJ) too.", "check_against_measurements": "This reaction counts as unchecked, as the check had too few cases like it. A check on 9 measured activation energies (of β-hydride elimination from alkyls of B, Al and Ga, and of the decay of SiH4, Si2H6 and GeH4) missed its marks, as only 5 gave a saddle in PBE0. With ωB97M-V added for such saddles, 9 of the same cases give one, and ωB97M-V is off by a mean of 10 kJ/mol (6.3%), and most on Si2H6, whose saddle lies under its products. Its changes between like molecules are 83% off, and too few are clear for a verdict.", "from_the_separate_reactants_to_the_saddle_without_tunnelling": {"enthalpy_at_298_K_kJ_per_mol": {"ωB97M-V": 216.7, "PBE0-D3(BJ)": 204.7, "r²SCAN-D4": 199.8, "ωB97M(2)": 221.1, "CCSD(T)": 220.6}, "agreement": "The 5 values agree on its sign. They span 21 kJ/mol, or 10% of ωB97M-V's.", "its_parts_kJ_per_mol": {"ωB97M-V electronic energy": 233.6, "spin–orbit shift": -0.3, "PBE0-D3(BJ) zero-point energy": -15.9, "heating to 298 K": -0.7}, "PBE0-D3(BJ)_entropy_at_298_K_J_per_mol_K": -6, "ωB97M-V_Gibbs_energy_at_1_bar_kJ_per_mol": {"298 K": 219, "500 K": 219, "700 K": 220}, "D3(BJ)_dispersion's_part_of_PBE0's_value_kJ_per_mol": -1.2}, "saddle_in_PBE0-D3(BJ)": {"imaginary_wavenumber_cm⁻¹": 922, "breaking": [{"bond": "C–H", "length_Å": 1.385, "order": 0.44}, {"bond": "Sb–O", "length_Å": 2.291, "order": 0.2}], "forming": [{"bond": "Sb–H", "length_Å": 1.888, "order": 0.36}], "moving_hydrogen's_intrinsic_charge_e": -0.07, "centre's_intrinsic_charge_e": 0.75, "atoms_Å": "Sb 0.000 0.000 0.000; H 1.649 -0.299 0.345; H 0.263 1.599 0.721; C 1.775 0.883 -2.858; C 0.491 0.154 -2.519; C -0.604 0.311 -3.550; O 0.600 -1.024 -1.960; H 1.613 1.935 -3.092; H 2.498 0.789 -2.050; H 2.189 0.389 -3.743; H -0.024 1.033 -1.580; H -0.296 -0.284 -4.416; H -0.746 1.345 -3.866; H -1.540 -0.102 -3.177"}}, "rates": {"method": "Transition-state theory for this one path, with no tunnelling or recrossing. It's capped where the step or its reverse would outrun the collisions of hard spheres 5 Å across. It's the forward rate alone, in the high-pressure limit, so a small molecule at a reactor's pressure can be far slower, and a surface far faster. The rates aren't checked against measurements, and an error of 10 kJ/mol changes one 8-fold at 300 °C. The methods share their entropies, whose error can be tenfold too, and isn't in the spread.", "200 °C": {"log10_of_the_rate_per_s": {"ωB97M-V": -11.2, "PBE0-D3(BJ)": -9.9, "r²SCAN-D4": -9.4, "ωB97M(2)": -11.7, "CCSD(T)": -11.7}, "spread_across_methods_in_powers_of_ten": 2.3, "in_ωB97M-V": {"set_by": "the saddle", "ΔH_kJ_per_mol": 216, "log10_of_the_prefactor_of_exp(−ΔH/RT)_per_s": 12.7}}, "300 °C": {"log10_of_the_rate_per_s": {"ωB97M-V": -6.9, "PBE0-D3(BJ)": -5.9, "r²SCAN-D4": -5.4, "ωB97M(2)": -7.3, "CCSD(T)": -7.3}, "spread_across_methods_in_powers_of_ten": 1.9, "in_ωB97M-V": {"set_by": "the saddle", "ΔH_kJ_per_mol": 216, "log10_of_the_prefactor_of_exp(−ΔH/RT)_per_s": 12.8}}, "400 °C": {"log10_of_the_rate_per_s": {"ωB97M-V": -3.9, "PBE0-D3(BJ)": -3.0, "r²SCAN-D4": -2.6, "ωB97M(2)": -4.3, "CCSD(T)": -4.2}, "spread_across_methods_in_powers_of_ten": 1.6, "in_ωB97M-V": {"set_by": "the saddle", "ΔH_kJ_per_mol": 216, "log10_of_the_prefactor_of_exp(−ΔH/RT)_per_s": 12.9}}}, "species": [{"species": "SbH2(OiPr)", "name": "dihydrido(isopropoxo)antimony", "formula": "C3H9OSb", "spin": "singlet", "starts_relaxed": {"by the learned potential": 32, "by DFT, until clearly higher": 1}, "in_PBE0-D3(BJ)": {"bonds_to_the_centre": [{"ligand": "H", "count": 2, "distances_Å": {"Sb–H": 1.724}, "bond_order": 0.94, "relaxed_force_constant_N_per_m": 213, "ligand's_intrinsic_charge_e": -0.13}, {"ligand": "OiPr", "count": 1, "distances_Å": {"Sb–O": 1.957}, "bond_order": 0.78, "relaxed_force_constant_N_per_m": 317, "ligand's_intrinsic_charge_e": -0.46}], "angles_degrees": {"H–Sb–H": [89], "H–Sb–O": [95, 98]}, "centre's_charge_e": {"intrinsic": 0.72, "Bader": 1.32}, "dipole_moment_D": 0.95, "highest_filled_level_eV": -7.53, "orbital_gap_eV": 6.51, "zero_point_energy_kJ_per_mol": 292.5, "entropy_at_298_K_J_per_mol_K": 370, "strongest_harmonic_infrared_bands_[cm⁻¹,km/mol]": [[616, 64], [992, 96], [1150, 110], [1908, 374], [3129, 62]], "atoms_Å": "Sb 0.000 0.000 0.000; H 1.478 0.886 0.013; H -0.848 1.442 0.414; C 1.164 1.604 -3.066; C -0.264 1.350 -2.627; C -1.213 1.266 -3.804; O -0.361 0.120 -1.920; H 1.242 2.553 -3.600; H 1.838 1.645 -2.208; H 1.497 0.804 -3.729; H -0.588 2.173 -1.971; H -0.921 0.443 -4.459; H -1.195 2.192 -4.382; H -2.233 1.088 -3.462"}}, {"species": "SbH3", "name": "antimony trihydride", "formula": "H3Sb", "spin": "singlet", "starts_relaxed": {"by the learned potential": 16, "by DFT, until clearly higher": 3}, "in_PBE0-D3(BJ)": {"bonds_to_the_centre": [{"ligand": "H", "count": 3, "distances_Å": {"Sb–H": 1.708}, "bond_order": 0.99, "relaxed_force_constant_N_per_m": 228, "ligand's_intrinsic_charge_e": -0.09}], "angles_degrees": {"H–Sb–H": [92]}, "centre's_charge_e": {"intrinsic": 0.26, "Bader": 0.97}, "dipole_moment_D": 0.26, "highest_filled_level_eV": -7.52, "orbital_gap_eV": 7.17, "zero_point_energy_kJ_per_mol": 50.2, "entropy_at_298_K_J_per_mol_K": 233, "strongest_harmonic_infrared_bands_[cm⁻¹,km/mol]": [[799, 57], [842, 38], [1971, 459]], "atoms_Å": "Sb 0.000 0.000 0.000; H 1.153 -0.791 -0.980; H -1.027 0.261 -1.340; H -0.774 -1.479 0.363"}}, {"species": "Me2CO", "name": "acetone", "formula": "C3H6O", "smiles": "CC(C)=O", "spin": "singlet"}], "run_times": ["search over shapes, conformers and spins, with the learned potential OrbMol-v2, 3 runs (4 to 14 atoms): 17 to 103 s each on 4 vCPUs (AMD EPYC, Intel Xeon).", "PBE0-D3(BJ) relaxations and vibrations, in the DFT code, 3 runs (4 to 14 atoms): 15 to 83 s each on 4 vCPUs (AMD EPYC).", "single points in four functionals, with PBE0's charges and bond orders, in the DFT code, 4 runs (4 to 14 atoms): 22 to 146 s each on 4 vCPUs (AMD EPYC).", "PBE0 single points without and with spin–orbit coupling, in the DFT code, 4 runs (4 to 14 atoms): 5 to 16 s each on 4 vCPUs (AMD EPYC).", "CCSD(T) in a triple-zeta basis, and MP2 in a quadruple-zeta one, in the DFT code, 2 runs (14 atoms): 74 to 77 s each on 16 vCPUs (AMD EPYC).", "CCSD(T) in a triple-zeta basis, and MP2 in a quadruple-zeta one, in the DFT code (4 atoms): 7 s on 4 vCPUs (AMD EPYC).", "CCSD(T) in a triple-zeta basis, and MP2 in a quadruple-zeta one, in the DFT code (10 atoms): 11 s on 8 vCPUs (AMD EPYC).", "search for the saddle point, with the learned potential OrbMol-v2 (14 atoms): 149 s on 4 vCPUs (Intel Xeon).", "PBE0-D3(BJ) saddle search and vibrations, in the DFT code (14 atoms): 387 s on 4 vCPUs (AMD EPYC)."]}